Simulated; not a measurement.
{"material": "amorphous Zn₆₉Ga₂₂In₉ oxide", "family": "amorphous oxide semiconductors", "design": {"base": "Zn", "second": "In", "second_percent": 9, "third": "Ga", "third_percent": 22, "fourth": null, "fourth_percent": 0}, "nominal_atomic_percent": {"Ga": 10.21, "In": 4.18, "O": 53.6, "Zn": 32.02}, "method": "One cell of this glass, which learned potentials quenched from the melt and DFT then relaxed. One cell's values scatter about the glass's. Springs kept the hot anions from pairing. So fast a quench leaves more disorder than a real glass has, and the composition may really crystallise or unmix. VASP then calculated the cells in r²SCAN+rVV10 at one k-point, without spin. A cell counts as relaxed if no force is over 0.15 eV/Å. A learned potential proposes how the ions follow a strain or a field, and directions in which it slides are pinned. That can leave one cell's modulus a fifth too high. The moduli are Voigt's averages, an upper bound. Neighbours are counted within 1.32 times the cation's usual distance to its three nearest anions, and their means are over the cations. The mean bond length averages each kind of bond's median. The formation energy is from the elements' crystals and molecules, whose runs had their own cutoff and k-meshes, with no correction. The electrons' responses are plain r²SCAN's. The spectrum is of independent electrons on a finer mesh, with the empty bands raised by HSE06's shift. Tauc's line is fitted where α is 30,000 to 200,000 per cm, and no gap is given where it ends well below the cells' lowest transitions. The index is at 633 nm, from ε∞ in a finite field, with that spectrum's dispersion.", "check_against_measurements": {"summary": "Against measurements on dense films and bulk glasses of oxides and oxynitrides, this method's mean error, and its root-mean-square error in a change, were: density 1% low and 5% (45 cases); Young's modulus 18% low and 21% (29 cases); index 1% high and 3% (34 cases); dielectric constant κ 3% low and 37% (76 cases); Tauc gap 13% low and 23% (31 cases, and 1 with no value). Over amorphous materials of all sorts, they were 1% high and 2% for 50 bond lengths, and 1% high and 13% for 53 coordination numbers. No formation energy or thermal conductivity was compared.", "properties": {"density": {"bar": "met", "least_change_taken_as_resolved": "12%"}, "Young's modulus": {"bar": "missed, with an error in a change of 21% (23% among films), against a bar of 11% and 64% for predicting no change", "least_change_taken_as_resolved": "26%"}, "refractive index": {"bar": "missed, with an error in a change of 4.1% among films, against a bar of 3.5% and 19% for predicting no change", "least_change_taken_as_resolved": "7%"}, "dielectric constant κ": {"bar": "missed, with an error in a change of 37% (45% among films), against a bar of 15% and 90% for predicting no change", "least_change_taken_as_resolved": "57%"}, "mean bond length": {"bar": "missed, with an error in a change of 2.7% among films, against a bar of 2% and 22% for predicting no change", "least_change_taken_as_resolved": "4%"}, "mean coordination number": {"bar": "missed, with an error in a change of 13% (15% among films), against a bar of 10% and 69% for predicting no change", "least_change_taken_as_resolved": "17%"}}}, "atoms_in_the_cell": {"Ga": 10, "In": 4, "O": 52, "Zn": 31}, "density_g_per_cm3": 5.587, "youngs_modulus_gpa": 96.757, "mean_coordination": 4.378, "mean_bond_length_angstrom": 1.986, "formation_energy_ev_per_atom": -1.678, "bulk_modulus_gpa": 88.463, "shear_modulus_gpa": 36.714, "failures": [], "structure_from_the_learned_potential": {"cubic_cell_side_angstrom": 10.665, "positions_angstrom": {"Ga": [[1.636, 8.27, 4.702], [8.9, 0.214, 1.717], [1.263, 3.712, 0.853], [6.797, 2.692, 2.027], [3.484, 7.715, 7.246], [10.525, 5.734, 4.895], [6.633, 8.768, 2.987], [4.558, 9.103, 10.106], [5.881, 6.58, 5.912], [6.873, 0.566, 9.959]], "In": [[0.363, 4.904, 8.822], [8.636, 7.977, 5.419], [5.838, 3.879, 9.641], [1.264, 7.662, 10.307]], "O": [[0.64, 7.401, 1.57], [2.279, 2.286, 0.088], [5.084, 0.198, 10.394], [5.609, 5.123, 3.009], [10.612, 3.932, 4.72], [6.413, 4.8, 5.727], [7.414, 7.134, 7.057], [0.643, 9.256, 8.963], [4.084, 6.104, 6.465], [1.495, 6.426, 4.377], [0.722, 2.679, 2.361], [9.327, 4.148, 7.567], [3.322, 3.326, 5.062], [8.323, 9.135, 2.223], [7.05, 2.244, 9.17], [9.094, 1.045, 3.391], [6.095, 8.098, 9.774], [9.778, 1.354, 8.337], [3.277, 0.561, 2.255], [10.568, 0.09, 0.93], [7.821, 6.645, 1.196], [1.49, 3.705, 7.563], [10.1, 6.753, 6.374], [10.16, 3.817, 10.538], [4.776, 5.499, 0.014], [8.252, 2.038, 5.913], [5.302, 2.994, 0.924], [2.973, 1.095, 7.803], [5.175, 8.31, 6.424], [0.771, 1.356, 5.518], [5.371, 8.411, 1.741], [6.099, 10.249, 3.895], [7.48, 1.231, 1.096], [4.246, 0.558, 5.547], [1.973, 8.63, 6.486], [1.696, 5.242, 10.479], [2.498, 4.526, 2.257], [10.119, 6.755, 9.164], [6.574, 10.565, 8.026], [4.073, 3.894, 8.514], [3.838, 9.238, 8.383], [7.619, 4.928, 9.581], [6.795, 7.449, 4.328], [2.287, 6.85, 8.493], [3.199, 8.688, 3.88], [8.616, 9.994, 5.795], [8.31, 10.004, 10.156], [8.199, 3.904, 2.273], [9.194, 6.47, 3.811], [0.014, 8.958, 4.194], [3.03, 8.614, 0.346], [6.052, 2.283, 3.674]], "Zn": [[3.217, 4.413, 6.716], [2.573, 2.611, 8.87], [6.523, 8.638, 7.932], [4.762, 0.3, 7.483], [10.506, 2.667, 6.613], [5.169, 3.916, 4.47], [2.062, 10.142, 8.1], [10.204, 0.093, 4.82], [4.612, 9.397, 4.981], [1.419, 0.963, 1.653], [7.439, 5.754, 3.113], [3.526, 9.183, 2.1], [8.677, 4.974, 0.58], [0.467, 7.768, 7.62], [8.472, 6.021, 8.217], [5.884, 6.817, 0.729], [7.936, 8.305, 0.199], [4.337, 4.61, 1.713], [4.037, 1.502, 0.679], [2.611, 1.502, 5.852], [8.88, 2.916, 9.192], [7.798, 3.775, 6.369], [3.339, 5.514, 9.437], [9.638, 2.934, 3.265], [8.271, 0.624, 7.282], [9.866, 7.978, 2.639], [7.428, 0.899, 4.564], [4.595, 1.0, 3.641], [10.134, 0.001, 9.665], [1.771, 6.238, 2.468], [1.775, 3.494, 3.893]]}}, "structure_relaxed_by_dft": {"cubic_cell_side_angstrom": 10.607, "positions_angstrom": {"Ga": [[1.601, 8.224, 4.697], [8.878, 0.214, 1.716], [1.228, 3.7, 0.856], [6.761, 2.67, 1.995], [3.458, 7.666, 7.205], [10.484, 5.671, 4.949], [6.584, 8.719, 2.89], [4.612, 8.986, 10.127], [5.85, 6.563, 5.833], [6.855, 0.566, 9.883]], "In": [[0.333, 4.963, 8.742], [8.609, 7.937, 5.366], [5.78, 3.857, 9.567], [1.225, 7.601, 10.292]], "O": [[0.673, 7.336, 1.63], [2.242, 2.262, 0.092], [5.078, 0.176, 10.345], [5.519, 5.163, 2.964], [10.537, 3.867, 4.771], [6.439, 4.806, 5.562], [7.374, 7.1, 6.978], [0.662, 9.221, 8.952], [4.089, 6.045, 6.464], [1.527, 6.357, 4.458], [0.658, 2.654, 2.355], [9.234, 4.19, 7.573], [3.301, 3.276, 5.02], [8.284, 9.087, 2.169], [7.033, 2.258, 9.1], [9.025, 1.03, 3.389], [6.164, 8.012, 9.691], [9.795, 1.393, 8.252], [3.249, 0.559, 2.252], [10.536, 0.06, 0.925], [7.881, 6.644, 1.236], [1.444, 3.711, 7.508], [10.056, 6.727, 6.409], [10.094, 3.805, 10.466], [4.72, 5.491, 10.6], [8.222, 2.049, 5.879], [5.258, 2.977, 0.903], [2.971, 1.089, 7.789], [5.135, 8.276, 6.35], [0.79, 1.349, 5.418], [5.321, 8.358, 1.625], [6.048, 10.198, 3.814], [7.472, 1.229, 1.059], [4.25, 0.547, 5.519], [1.977, 8.649, 6.461], [1.665, 5.23, 10.414], [2.455, 4.47, 2.264], [9.979, 6.781, 9.221], [6.552, 10.533, 7.965], [4.029, 3.857, 8.448], [3.882, 9.134, 8.379], [7.498, 4.977, 9.609], [6.765, 7.428, 4.259], [2.193, 6.793, 8.408], [3.162, 8.587, 3.831], [8.553, 9.943, 5.777], [8.311, 9.959, 10.014], [8.139, 3.902, 2.284], [9.15, 6.374, 3.848], [10.556, 8.855, 4.189], [2.989, 8.558, 0.319], [6.024, 2.288, 3.652]], "Zn": [[3.169, 4.376, 6.651], [2.501, 2.61, 8.819], [6.485, 8.612, 7.848], [4.751, 0.297, 7.444], [10.446, 2.627, 6.579], [5.106, 3.909, 4.406], [2.126, 10.061, 8.131], [10.148, 0.079, 4.782], [4.582, 9.34, 4.901], [1.412, 0.958, 1.662], [7.382, 5.673, 3.175], [3.459, 9.115, 2.067], [8.662, 4.963, 0.6], [0.424, 7.813, 7.601], [8.344, 6.027, 8.229], [5.969, 6.702, 0.685], [7.994, 8.237, 0.101], [4.27, 4.588, 1.673], [4.004, 1.479, 0.647], [2.603, 1.444, 5.838], [8.852, 2.906, 9.158], [7.77, 3.79, 6.328], [3.3, 5.495, 9.349], [9.541, 2.922, 3.311], [8.253, 0.633, 7.252], [9.739, 7.835, 2.585], [7.368, 0.875, 4.563], [4.558, 1.026, 3.618], [10.125, 0.055, 9.603], [1.84, 6.22, 2.555], [1.73, 3.389, 3.886]]}}, "run_times": ["melt and quench on the learned potential PET-MAD-S 1.6 (with VASP's single points, to correct its pressure), 6 runs (97 to 99 atoms): 2,447 to 3,721 s each on 16 vCPUs (AMD EPYC, Intel Xeon).", "r²SCAN+rVV10 relaxation in VASP, 6 runs (97 to 99 atoms): 925 to 1,549 s each on 16 vCPUs (AMD EPYC).", "r²SCAN response to a field in VASP, 4 runs (97 to 99 atoms): 2,193 to 3,010 s each on 16 vCPUs (AMD EPYC, Intel Xeon).", "r²SCAN+rVV10 force constants in VASP, 4 runs (97 to 99 atoms): 1,840 to 3,090 s each on 16 vCPUs (AMD EPYC).", "r²SCAN+rVV10 elastic constants in VASP, 6 runs (97 to 99 atoms): 1,930 to 4,765 s each on 16 vCPUs (AMD EPYC, Intel Xeon).", "HSE06 levels in VASP, 4 runs (97 to 99 atoms): 331 to 505 s each on 16 vCPUs (AMD EPYC, Intel Xeon).", "r²SCAN optical spectrum in VASP, 4 runs (97 to 99 atoms): 1,382 to 2,488 s each on 16 vCPUs (AMD EPYC)."]}